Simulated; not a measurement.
{"formula": "Ni3Cu4Zn", "space_group": "C2/m", "property": "relaxed structure and formation energy", "method": {"name": "r²SCAN", "program": "dft", "known_error": "On magnetic metals in our tests, it missed measured formation enthalpies by 0.08 eV per atom and volumes by 2% on average. Its competing phases and elements may have used any of our builds. Put on one zero, their energies agreed within 0.13 meV per atom in nine of ten, but about one magnetic run in fifty ended in another state."}, "notes": ["A learned potential took the relaxation's first steps, and DFT finished it. No distortion of lower symmetry was looked for, except any that an order of spins or orbitals brings, so the crystal may be unstable against one.", "The hull is built from a list of measured and predicted phases of these elements, in the same method. Most of those were relaxed by a learned potential and then loosely by DFT, which in a few left the potential's cell as it was.", "In our tests the cohesive energies of 22 transition metals missed by 0.4 eV per atom on average, and a compound carries its elements' errors in proportion.", "The states at the Fermi level are averaged over about 0.1 eV.", "A label such as Ni1 counts that element's sites, in the structure's order.", "The formation energy is relative to ferromagnetic fcc Ni, fcc Cu and hcp Zn."], "caution": "Some of these results are doubtful; see the notes after them.", "values": {"formation_energy_eV_per_atom": -0.017, "energy_above_hull_meV_per_atom": 46, "cohesive_energy_eV_per_atom": 3.89, "band_gap_eV": 0.0, "states_at_fermi_level_per_eV_per_atom": 0.47, "unenhanced_sommerfeld_coefficient_mJ_per_K2_per_mol_of_atoms": 1.11, "density_g_per_cm3": 9.19, "volume_Å3_per_atom": 11.2, "magnetic_order": "antiferromagnetic", "kind_of_order_is_decided_in_this_method": false, "net_moment_μB_per_formula_unit": 0.0, "dimensions_of_bonding": 3, "is_polar": false, "nearest_neighbours_Å": {"Cu–Cu": 2.47, "Ni–Ni": 2.47, "Ni–Zn": 2.49}, "neighbours": {"Ni1": "4 Zn at 2.49 Å, 6 Cu (4 at 2.53 and 2 at 2.56 Å) and 2 Ni at 2.54 Å [cuboctahedron]", "Ni2": "6 Ni (2 at 2.47, 2 at 2.50 and 2 at 2.54 Å) and 6 Cu (4 at 2.49, 1 at 2.50 and 1 at 2.52 Å) [cuboctahedron]", "Cu1": "6 Cu (2 at 2.47, 2 at 2.51 and 2 at 2.54 Å), 4 Ni (2 at 2.49, 1 at 2.50 and 1 at 2.56 Å) and 2 Zn at 2.55 Å [anticuboctahedron]", "Cu2": "6 Cu (2 at 2.47, 2 at 2.51 and 2 at 2.54 Å), 5 Ni (2 at 2.49, 1 at 2.52 and 2 at 2.53 Å) and 1 Zn at 2.55 Å [anticuboctahedron]", "Zn": "4 Ni at 2.49 Å, 2 Zn at 2.54 Å and 6 Cu at 2.55 Å [cuboctahedron]"}, "lowest_mixture_of_other_formulas": [{"formula": "Cu", "share_of_atoms": 0.5}, {"formula": "NiZn", "space_group": "P4/mmm", "share_of_atoms": 0.25, "formation_energy_eV_per_atom": -0.254, "structure_is_from": "the Materials Project"}, {"formula": "Ni", "share_of_atoms": 0.25}], "energy_above_that_mixture_meV_per_atom": 46}, "structure": {"cell": {"a": 17.038, "b": 2.536, "c": 4.283, "beta": 104.47}, "sites": [["Ni", "2a", 0, 0, 0], ["Ni", "4i", 0.2499, 0, 0.248], ["Cu", "4i", 0.1273, 0, 0.4676], ["Cu", "4i", 0.3739, 0, 0.029], ["Zn", "2d", 0, 0.5, 0.5]], "relaxed_in": "r²SCAN", "before_relaxation": {"source": "a calculated one from the Alexandria database", "space_group": "C2/m", "cell": {"a": 17.276, "b": 2.567, "c": 4.348, "beta": 104.48}, "sites": [["Ni", "2a", 0, 0, 0], ["Ni", "4i", 0.25, 0, 0.2483], ["Cu", "4i", 0.1275, 0, 0.4661], ["Cu", "4i", 0.3737, 0, 0.0302], ["Zn", "2d", 0, 0.5, 0.5]]}}, "notes_on_the_results": {"notes": ["Another structure of this formula, one from Alexandria in space group C2/m too but with its atoms arranged differently, lies 6 meV per atom below the crystal. That structure has a formation energy of −0.024 eV per atom and 11.2 Å³ per atom, and is listed with 8 atoms in its primitive cell. On its own mesh of k-points, that structure's gap is zero in r²SCAN.", "The magnetic order is undecided, since the lowest states are too close to rank with confidence. DFT often gives a metal weak moments that the real one lacks, so this one's may not be real."]}, "run_times": {"relaxation_and_ground_state": ["The learned potential PET-OMat, first guess at the structure, which DFT may not use (8 atoms): 8 s on 4 vCPUs (Intel Xeon).", "r²SCAN single point, 2 runs (8 atoms): 16 s (96 k-points, spin-polarised) and 21 s (512 k-points, light settings) on 4 vCPUs (AMD EPYC).", "r²SCAN single point, 9 runs (spin-polarised): from 11 s (8 atoms, 512 k-points, light settings) to 59 s (16 atoms, 480 k-points) on 16 vCPUs (AMD EPYC), summing to 3.3 min.", "r²SCAN relaxation, 3 runs (spin-polarised): from 18 s (8 atoms, 405 k-points, 5 steps) to 80 s (16 atoms, 480 k-points, 4 steps) on 16 vCPUs (AMD EPYC), summing to 2.1 min.", "r²SCAN single point, 9 runs (spin-polarised, light settings): from 67 s (16 atoms, 320 k-points) to 5.3 min (32 atoms, 128 k-points) on 16 vCPUs (AMD EPYC), summing to 17 min.", "r²SCAN single point with band energies, 2 runs (16 atoms, 480 k-points, bands at 162 k-points, spin-polarised): 74 to 76 s each on 16 vCPUs (AMD EPYC).", "Together these used 6.7 vCPU-hours."]}}